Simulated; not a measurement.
{"formula": "Co2O(PO4)", "space_group": "C2/c", "property": "Bader charges", "method": {"name": "r²SCAN+U (U = 2.3 eV on Co), with Bader's analysis of the density", "program": "our DFT code", "known_error": "In our tests on over 100 crystals, our DFT code's and VASP's mean charges of an element differed by 0.01 e in the median, and by about 0.3 e at most, in perchlorates, where our DFT code's match a calculation with all the electrons."}, "notes": ["Sites are numbered by element in the order of the structure's list, and are given only where an element's atoms differ by 0.05 e or more.", "A Bader charge is not an oxidation state: in a salt it's usually smaller, and in an alloy it also counts how the atoms share the space.", "Our own script averages the atoms' charges, and gives any maximum of the density on a bond between two like atoms of a non-metal or metalloid to those atoms.", "The remaining notes are on the crystal's structure and ground state.", "In our tests on oxides, the gap in r²SCAN with a U missed measured ones by 0.5 eV on average, and was about as often too wide as too narrow.", "r²SCAN+U can choose the wrong magnetic order, or give one to a crystal that really has none.", "With a U, an order of the d orbitals can distort a crystal far more than it really does."], "structure": {"cell": {"a": 7.491, "b": 12.022, "c": 5.342, "beta": 134.15}, "sites": [["Co", "4a", 0, 0, 0], ["Co", "4c", 0.25, 0.25, 0], ["P", "4e", 0, 0.3719, 0.25], ["O", "4e", 0, 0.8851, 0.25], ["O", "8f", 0.0014, 0.3025, 0.4911], ["O", "8f", 0.2412, 0.4413, 0.4869]], "relaxed_in": "r²SCAN+U (U = 2.3 eV on Co)", "starting_structure": "a calculated one from the Materials Project"}, "values": {"mean_charges_e": {"Co": 1.56, "P": 3.9, "O": -1.4}, "charges_of_unlike_sites_e": {"Co1": 1.61, "Co2": 1.52, "O1": -1.05, "O2": -1.51, "O3": -1.48}, "mean_basin_volumes_Å3": {"Co": 8.5, "P": 2.8, "O": 13.3}}, "ground_state": {"method": "r²SCAN+U", "program": "our DFT code", "energy_above_hull_meV_per_atom": 44, "magnetic_order": "antiferromagnetic"}, "notes_on_the_results": {"notes": ["The remaining notes are on the crystal's structure and ground state.", "The crystal's relaxation began in space group Imma with 16 atoms in the primitive cell, and didn't keep that symmetry.", "Another structure of this formula, one from the Materials Project in space group C2/c too, with much the same sites, lies 24 meV per atom below the crystal."]}, "run_times": {"this_property": ["Our DFT code, r²SCAN+U single point with Bader charges (16 atoms, 540 k-points, spin-polarised): 76 s on 16 vCPUs (AMD EPYC)."]}}